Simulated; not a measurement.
{"formula": "Zr2NiRuBi2", "space_group": "I-42d", "property": "Raman spectrum", "method": {"name": "harmonic modes at Γ, from force constants, Born charges and Raman tensors by perturbation theory in r²SCAN, with Placzek's formula for a powder's areas at 532 nm and 300 K, off resonance", "program": "The DFT code, with our own scripts for the modes, their symmetries and their areas", "known_error": "In our tests on 40 insulators, half of 110 measured Raman lines were met within 1.4%, and nine in ten within 7%; the line of largest area was the one that is measured strongest in 8 of 10 crystals (whose spectra we took from memory), and no efficiency was set against a measured one."}, "notes": ["Strongest means of largest area. Widths aren't calculated, and a narrow line may stand taller.", "Only a few kinds of bond are examined in naming a mode's motion, so it may also stretch others.", "The vibrations are calculated without spin–orbit coupling, which can shift them with such heavy atoms.", "Stability away from Γ wasn't calculated.", "The remaining notes are on the crystal's structure and ground state.", "Without spin–orbit coupling, the gap in r²SCAN of a compound of Pb, Bi or Po can be far wider than the real one, as it is in PbTe and Bi₂Te₃."], "caution": "Some of these results are doubtful; see the notes after them.", "structure": {"cell": {"a": 6.333, "c": 12.638}, "sites": [["Zr", "8d", 0.2538, 0.25, 0.125], ["Ni", "4a", 0, 0, 0], ["Ru", "4b", 0, 0, 0.5], ["Bi", "8d", 0.7592, 0.25, 0.125]], "relaxed_in": "r²SCAN", "starting_structure": "a calculated one from the Open Quantum Materials Database"}, "values": {"lines_allowed_by_symmetry": 20, "strongest_line_cm-1": 207, "strongest_line_percent_of_area": 29, "strongest_line_efficiency_1e-9_per_cm_per_sr": 5800, "total_efficiency_1e-9_per_cm_per_sr": 20000, "lines": [{"frequency_cm-1": 79, "symmetry": "B2", "area_percent_of_strongest": 22, "kinetic_energy_and_motion": "Bi 74%, Zr 18%"}, {"frequency_cm-1": 81, "symmetry": "E", "area_percent_of_strongest": "<1", "kinetic_energy_and_motion": "Bi 76%, Zr 15%"}, {"frequency_cm-1": 83, "symmetry": "B1", "area_percent_of_strongest": 8, "kinetic_energy_and_motion": "Bi 76%, Zr 19%"}, {"frequency_cm-1": 86, "symmetry": "A1", "area_percent_of_strongest": 27, "kinetic_energy_and_motion": "Bi 79%, Zr 21%"}, {"frequency_cm-1": 107, "symmetry": "E", "area_percent_of_strongest": "<1", "kinetic_energy_and_motion": "Bi 91%"}, {"frequency_cm-1": 156, "symmetry": "E", "area_percent_of_strongest": 2, "kinetic_energy_and_motion": "Zr 52%, Bi 26%, Ru 21%"}, {"frequency_cm-1": 157, "symmetry": "B2", "area_percent_of_strongest": 4, "kinetic_energy_and_motion": "Ru 42%, Zr 35%, Ni 15%; stretches Ru–Bi"}, {"frequency_cm-1": 158, "symmetry": "B1", "area_percent_of_strongest": "<1", "kinetic_energy_and_motion": "Zr 44%, Ni 30%, Ru 25%"}, {"frequency_cm-1": 164, "symmetry": "E", "area_percent_of_strongest": 4, "kinetic_energy_and_motion": "Zr 40%, Ni 28%, Ru 26%"}, {"frequency_cm-1": 165, "symmetry": "B2", "area_percent_of_strongest": 3, "kinetic_energy_and_motion": "Zr 44%, Bi 39%, Ni 15%"}, {"frequency_cm-1": 172, "symmetry": "E", "area_percent_of_strongest": 5, "kinetic_energy_and_motion": "Zr 77%"}, {"frequency_cm-1": 181, "symmetry": "E", "area_percent_of_strongest": "<1", "kinetic_energy_and_motion": "Ni 47%, Ru 42%; stretches Ni–Bi and Ru–Bi"}, {"frequency_cm-1": 191, "symmetry": "E", "area_percent_of_strongest": "<1", "kinetic_energy_and_motion": "Zr 47%, Ni 31%, Bi 19%; stretches Ni–Bi"}, {"frequency_cm-1": 195, "symmetry": "B1", "area_percent_of_strongest": 19, "kinetic_energy_and_motion": "Zr 37%, Ni 27%, Bi 23%; stretches Ni–Bi and Ru–Bi"}, {"frequency_cm-1": 196, "symmetry": "B2", "area_percent_of_strongest": 6, "kinetic_energy_and_motion": "Zr 41%, Ni 26%, Bi 24%; stretches Ni–Bi"}, {"frequency_cm-1": 199, "symmetry": "E", "area_percent_of_strongest": 84, "kinetic_energy_and_motion": "Ni 68%; stretches Ni–Bi"}, {"frequency_cm-1": 201, "symmetry": "B2", "area_percent_of_strongest": 44, "kinetic_energy_and_motion": "Zr 37%, Ni 34%, Ru 28%"}, {"frequency_cm-1": 203, "symmetry": "A1", "area_percent_of_strongest": 14, "kinetic_energy_and_motion": "Zr 79%, Bi 21%"}, {"frequency_cm-1": 207, "symmetry": "E", "area_percent_of_strongest": 100, "kinetic_energy_and_motion": "Ru 65%, Zr 23%; stretches Ru–Bi"}, {"frequency_cm-1": 211, "symmetry": "B1", "area_percent_of_strongest": "<1", "kinetic_energy_and_motion": "Ru 59%, Ni 40%; stretches Ru–Bi and Ni–Bi"}], "optical_modes_by_where_symmetry_allows_them": {"Raman": "2A1 + 4B1", "Raman and infrared": "5B2 + 9E", "neither Raman nor infrared": "4A2"}, "mean_electronic_permittivity": 19.6}, "ground_state": {"method": "r²SCAN", "program": "dft", "energy_above_hull_meV_per_atom": 0, "magnetic_order": "none"}, "notes_on_the_results": {"notes": ["The line at 199 cm⁻¹ is 84% as strong as the strongest, so a small error could make them change places.", "With a least direct gap of only 0.80 eV in r²SCAN, the Raman strengths are rough, and in our test a gap of 1.2 eV gave ZnO the wrong strongest line. They grow fast as a gap narrows, so any error in the gap shows in them, and a laser of 2.33 eV that is near the real gap, or above it, gives other strengths, by resonance.", "Polar modes are given at their transverse frequencies, with only the Raman area that is scattered within about 15 cm⁻¹ of those. Their longitudinal and oblique waves scatter at other frequencies, up to 240 cm⁻¹, and are left out of the lines, the total and the shares."]}, "run_times": {"this_property": ["r²SCAN DFPT Γ-point phonons, permittivity and Born charges with their ground state (12 atoms, 5×5×5 k-mesh, further k-points of its own for the field's response): 1.7 min on 16 vCPUs (Intel Xeon).", "r²SCAN DFPT Raman tensors and χ⁽²⁾ with their ground state (12 atoms, 4×4×4 k-mesh, 6×6×6 k-mesh for the density and further k-points of its own for the field's response): 8.4 min on 16 vCPUs (Intel Xeon).", "Together these used 2.7 vCPU-hours."]}}